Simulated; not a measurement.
{"property": "adsorption energy", "adsorbate": "N", "adsorbate_name": "nitrogen atom", "adsorbate_formula": "N", "surface": "bare Cu(100)", "series": ["Adsorption of single atoms on bare Cu(100), changing the element", "Adsorption of NHx on bare Cu(100), changing the number of H", "Adsorption of N on bare Cu, changing the face"], "definition": "The energy of the slab with one adsorbate, less those of the relaxed clean slab and the free adsorbate, so that a negative one means binding. It has no zero-point, thermal or spin–orbit term.", "method": "Plane-wave PAW DFT, with a dipole correction and Gaussian smearing of 0.2 eV, extrapolated to none. r²SCAN+rVV10 relaxed the slabs at a cutoff of 570 eV with a shifted 2×2 mesh, and their energies are single points with a shifted 4×4 mesh. rev-vdW-DF2, vdW-DF2 and RPBE each relaxed the lowest structure and its references again, with no search of its own (so a looser form may be lower in it) and with the slab scaled to its own lattice, at 510 eV (570 for vdW-DF2). The free adsorbate is in a box, at Γ with 0.01 eV of smearing. The DFT code's cutoffs are the middle of a smooth edge, and its single points have its search for lower electronic states. The slab's runs have no spin, and that with the adsorbate was tested for a magnetic state.", "slab": "The slab was cut from the bulk crystal, with 4 atomic layers. The lowest 2 are held at the bulk's places. Its cell has 64 Cu, and one adsorbate on one side, which is 0.99 per nm².", "search": "The learned potential PET-MAD with D3 and another learned potential proposed poses from 128 starts and 8 further moves. DFT took a few steps in 2 trials, and went on to relax 1. The search didn't look for reactions with the surface or for sites beneath it, which may lie lower. Starts were put in contact, so a barrier may lie between the gas and a structure here.", "known_errors": "Against 21 measured energies of atoms, CH₃, CO and NO on late transition metals, most at a higher coverage than ours, r²SCAN+rVV10 failed our check. It missed them by 0.55 eV on average (23% of their mean), always binding too strongly, and changes between like cases by 0.14 eV (38%). The other methods' errors in the energies were 20% in rev-vdW-DF2, 8% in vdW-DF2 and 8% in RPBE. For CO and NO alone r²SCAN+rVV10's error was 51%, and it put CO on another site on 4 of 5 metals where it is measured on top. Against the RPA on its own structures, on Cu, Ru, Mo and TiN, r²SCAN+rVV10 bound molecules more strongly by 0.42 eV on average (44%, in 38 cases), and atoms and radicals by 0.45 eV (12%, in 17). rev-vdW-DF2 did so by 21% and 13%. In 70 random cases, two searches that were at least as thorough as this one differed by over 0.05 eV in five (by up to 1.2 eV, or about 50%), and in a sixth only one of them found a minimum with the molecule whole. So a lower structure is missed in a few per cent or more. In 25 cases, 1.3 to 2 times the area moved the energy by 0.02 eV on average (1%), and 0.19 at most. On ten metallic faces two more held layers moved CO's and O's energies by 0.06 eV on average (2%), and by 0.13 at most.", "adsorption_energy_eV": {"r²SCAN+rVV10": -4.63, "rev-vdW-DF2": -4.71, "vdW-DF2": -4.08, "RPBE": -4.2}, "the_same_from_half_of_N2_eV": {"r²SCAN+rVV10": 0.16, "rev-vdW-DF2": 0.45, "vdW-DF2": 1.03, "RPBE": 0.86}, "in_r²SCAN+rVV10": {"geometry": {"about": "A bond here is a distance within 0.4 Å of the sum of two covalent radii, or 0.3 Å with H.", "binding": "It is bonded to 5 Cu of the surface.", "bonds_to_the_surface": {"adsorbate N to surface Cu": {"ang": [1.89, 1.89, 1.89, 1.89, 2.19], "bond_index_ICOBI": [0.33, 0.32, 0.32, 0.32, 0.25]}}, "height_of_its_lowest_N_over_the_outermost_Cu_ang": 0.43, "largest_move_in_the_slab_but_for_H_ang": {"Cu": 0.11}, "shortest_distance_to_its_periodic_images_ang": 10.07}, "parts_of_the_energy_eV": {"straining_the_slab": 0.13, "joining_the_two_in_those_shapes": -4.76}, "rVV10's_term_within_the_whole_eV": -0.13, "bader_charges_e": {"net_on_the_adsorbate's_atoms": -1.19, "at_its_closest_bonds_before_and_after": {"surface Cu": [-0.02, 0.24]}}, "work_function_clean_and_covered_eV": [4.66, 4.7], "d_band_centre_of_the_clean_site_from_the_fermi_level_eV": {"Cu": -2.5}, "moments_muB": {"free_adsorbate": 3.0, "clean_slab": 0.0, "slab_with_the_adsorbate": 0.0, "of_which_on_the_adsorbate_by_hirshfeld": 0.0}, "vibrations": {"about": "Harmonic and unscaled. The slab is fixed but for atoms bonded to the adsorbate (unless 6.5 or more times as heavy as their partner), so some modes are partly the slab's. The zero-point change is with all of it fixed. The adsorbed list has only modes with over 12% of their kinetic energy on the adsorbate. Modes against the surface are rough, and those under 100 cm⁻¹ aren't listed.", "adsorbed_per_cm": [585, 584], "change_of_zero_point_energy_on_adsorption_eV": 0.09}, "structure": {"about": "In Å, from the slab's nearest atom, with z along the outward normal.", "cell_ang": [[10.07, 0.0, 0.0], [0.0, 10.07, 0.0], [0.0, 0.0, 22.0]], "adsorbate": ["N -1.31 -1.31 0.37"], "nearest_atoms_of_the_slab": ["Cu 0.00 0.00 0.00", "Cu -2.62 0.00 0.00", "Cu 0.00 -2.62 0.00", "Cu -2.62 -2.62 0.00", "Cu -1.31 -1.31 -1.82", "Cu 1.21 -1.31 -1.81", "Cu -1.31 1.21 -1.81", "Cu -3.83 -1.31 -1.81", "Cu -1.31 -3.83 -1.81", "Cu -2.58 2.48 -0.09"]}}, "as_the_other_functionals_relaxed_it": {"rev-vdW-DF2": {"lattice_longer_by_percent": 1.3, "bond_from_its_N_to_Cu_ang": 1.91}, "vdW-DF2": {"lattice_longer_by_percent": 5.4, "bond_from_its_N_to_Cu_ang": 1.97}, "RPBE": {"lattice_longer_by_percent": 3.2, "bond_from_its_N_to_Cu_ang": 1.93}}, "orbital_levels_from_the_vacuum_eV": {"about": "An empty level within 1.2 eV of the vacuum is left out.", "r²SCAN+rVV10": {"free_adsorbate": {"highest_filled": -8.85, "lowest_empty": -3.11}}}, "runs_below": "They are those on the slab with its adsorbate, and any that ran out of memory. The references' had like inputs, and are left out with their warnings. The first steps were stopped after six on purpose, which the DFT code can call a failure.", "run_times": ["relaxations with a learned potential, and not DFT (65 atoms): 6 s on one shared H100.", "search for poses with the learned potential PET-MAD-S 1.6.0 and D3 (65 atoms): 198 s on 16 vCPUs (Intel Xeon).", "r²SCAN+rVV10 first steps from several poses in the DFT code (65 atoms): 151 s on 8 vCPUs (AMD EPYC).", "r²SCAN+rVV10 forces at displaced structures, for vibrations, in the DFT code (65 atoms): 1,461 s on 8 vCPUs (AMD EPYC).", "r²SCAN+rVV10 single point (65 atoms): 671 s on 16 vCPUs (AMD EPYC).", "rev-vdW-DF2 relaxation (65 atoms): 104 s on 8 vCPUs (Intel Xeon).", "rev-vdW-DF2 single point (65 atoms): 78 s on 16 vCPUs (AMD EPYC).", "vdW-DF2 relaxation (65 atoms): 88 s on 8 vCPUs (AMD EPYC).", "vdW-DF2 single point (65 atoms): 63 s on 16 vCPUs (AMD EPYC).", "RPBE relaxation (65 atoms): 74 s on 8 vCPUs (Intel Xeon).", "RPBE single point (65 atoms): 77 s on 16 vCPUs (AMD EPYC)."]}